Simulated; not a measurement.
{"formula": "ThAs8O18", "space_group": "C2/c", "property": "refractive index and optical absorption", "method": {"name": "r²SCAN by independent particles, moved to HSE06's gap, without excitons, local fields, phonons or spin–orbit coupling", "program": "dft", "known_error": "In our tests on 54 crystals with direct gaps over 1.2 eV, it missed the refractive index measured below the gap by 3% on average, while Abbe numbers were about a quarter too high, and absorption near the edge was often only half the measured."}, "notes": ["Coordinates of k are in the reciprocal axes of the conventional cell.", "The remaining notes are on the crystal's structure and ground state.", "The gap in r²SCAN is typically 20 to 30% too narrow, by our tests."], "structure": {"cell": {"a": 18.35, "b": 5.23, "c": 17.497, "beta": 99.5}, "sites": [["Th", "4e", 0, 0.2175, 0.25], ["As", "8f", 0.001, 0.276, 0.5929], ["As", "8f", 0.1227, 0.3198, 0.4832], ["As", "8f", 0.1503, 0.2859, 0.7765], ["As", "8f", 0.1899, 0.3592, 0.1388], ["O", "8f", 0.033, 0.0302, 0.8648], ["O", "8f", 0.041, 0.4872, 0.1483], ["O", "8f", 0.0643, 0.1506, 0.5404], ["O", "8f", 0.07, 0.3838, 0.9774], ["O", "8f", 0.0992, 0.486, 0.3074], ["O", "8f", 0.1056, 0.0351, 0.7342], ["O", "8f", 0.1914, 0.4252, 0.5599], ["O", "8f", 0.2084, 0.4016, 0.716], ["O", "8f", 0.2117, 0.1964, 0.8575]], "relaxed_in": "r²SCAN", "starting_structure": "a measured one from the Crystallography Open Database"}, "values": {"refractive_index_at_long_wavelengths": 1.8, "electronic_permittivity": 3.25, "refractive_index_at_589_nm": 1.83, "refractive_index_at_589_nm_by_polarisation": {"along b": 1.82, "at 29° from c": 1.82, "at 39° from a": 1.86}, "birefringence_at_long_wavelengths": 0.034, "birefringence_at_589_nm": 0.038, "abbe_number": 38, "onset_of_direct_absorption_at_1_per_μm_eV": 5.6, "onset_above_band_gap_eV": 0.11, "onset_of_direct_absorption_at_10_per_μm_eV": 5.99, "direct_absorption_at_589_nm_per_μm": 0, "efficiency_of_an_ideal_solar_cell_0.5_μm_thick_by_direct_absorption_percent": 0.0}, "ground_state": {"method": "r²SCAN", "program": "dft", "energy_above_hull_meV_per_atom": 0, "magnetic_order": "none"}, "notes_on_the_results": {"notes": ["Every transition is moved up by 0.97 eV, which makes the least direct gap 5.57 eV, as in HSE06. The band gap in HSE06 is 5.49 eV, and without phonons nothing is absorbed between the two.", "The transition across r²SCAN's least direct gap, at the zone-boundary point k = (0.5, 0.5, 0), is forbidden or nearly so: its Kane energy 2|p|²/m is under 0.01 eV. The first transition at that point whose mean Kane energy is 1 eV or more lies 1.08 eV higher.", "The polarisations' onsets lie close together: their spread, from where one reaches 1 per μm to where all do, is 0.08 eV.", "Up to 13 eV, the mean ε₂, smoothed by 0.1 eV, has peaks of 3.6 at 6.9 eV, 4.1 at 8.0 eV and 3.7 at 12.0 eV.", "The onsets share the error of HSE06's gap. In our tests on crystals other than halides to which it gave 4 to 6 eV, HSE06 missed 14 measured band gaps by 0.4 eV on average, nearly always too narrow, and 28 edges of absorption by as much, either way."]}, "run_times": {"this_property": ["HSE06 single point with band energies (54 atoms, 10 k-points, bands at 4 k-points): 46 s on 32 vCPUs (AMD EPYC).", "r²SCAN single point with independent-particle optics (54 atoms, 24 k-points, 12-point k-mesh for the optics, 435 bands, k·p interpolation between the k-points): 78 s on 16 vCPUs (AMD EPYC).", "r²SCAN single point with independent-particle optics (54 atoms, 24 k-points, 1 k-point for the optics, 130 empty bands): 53 s on 16 vCPUs (Intel Xeon).", "Together these used 59 vCPU-minutes."]}}